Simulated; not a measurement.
{"material": "amorphous SiO₂/largely crystalline HfO₂ with an oxide layer of 50% Sc and 50% Y", "family": "dipole layers between amorphous silica and largely crystalline hafnia", "design": {"dopant": "Y", "codopant": "Sc", "share": 50}, "added_cations_1e14_per_cm2": {"Sc": 3.63, "Y": 3.63}, "method": "Learned potentials made this structure. NEP89 quenched the two films, and PET-MAD relaxed them, and then, with every mass set to 25 u, melted the middle of the stack at 5000 K, held it at 3200 K for 4.5 ps, cooled it to 1400 K in 9 ps and then to 100 K, and relaxed it. r²SCAN at 500 eV (PAW, Γ point, dipole correction) then relaxed it for up to 12 steps, towards 0.12 eV/Å. Atoms tagged 0 stayed where the potentials put them, and those tagged 2 moved as one body. The undoped stacks' and crystalline oxides' values were calculated beforehand in the DFT code, with the same PAW files. A threshold shift is the vacuum step of a blank, which is the same stack with a layer of HfO₂, less this stack's.", "check_against_measurements": "This method missed its check: for six elements, differences between mean shifts were 0.32 V off, where 0.25 was allowed and predicting no change gives 0.44. That supports a large change's direction, and not its size. The other quantities are unchecked. Measured with Sc alone, in other stacks: −0.05 V for a whole film of its oxide, with fixed charge taken out (Adachi et al., ECS Transactions 11(4), 157, 2007). Measured with Y alone, in other stacks: −0.14 V for 0.1 nm of its oxide, and −0.22 V for 0.7 nm (Zheng et al., IEEE Transactions on Electron Devices, 2022).", "limits": "There is no silicon channel, gate metal or fixed charge, and the layer was put at the interface by hand. The potentials have no explicit long-range electrostatics. PET-MAD's energies favour large dipoles more than r²SCAN's do, so it probably exaggerates differences between layers. The slab's free faces can set its gap. The melt's height is fixed by an assumed volume for each oxide, which the added thickness mostly repeats.", "note": "This is one small glass. Its step scatters from glass to glass by 0.6 to 1.2 V, depending on the layer, so only the mean of many is a prediction. A state's shares are as the DFT code divides it among the atoms, and another division would give other shares.", "zero_of_the_shifts": "The blank only adds HfO₂ to HfO₂, which should shift nothing, yet its vacuum step lies 0.26 ± 0.05 V from that of the stack with no layer, for an unknown cause. So the zero of these shifts is unsure by about that much, and those from the blank were mostly more negative than the measured ones.", "threshold_shift_of_all_cells_V": {"mean": -0.287, "standard_error": 0.081, "cells": 128, "mean_from_the_stack_with_no_layer": -0.023}, "r2SCAN": {"vacuum_step_hafnia_less_silica_eV": -2.292, "slab_gap_eV": 3.29, "highest_filled_state_shares": {"Si": 0.04, "O": 0.94, "Hf": 0.0, "Y": 0.02, "Sc": 0.0}, "lowest_empty_state_shares": {"Si": 0.0, "O": 0.4, "Hf": 0.57, "Y": 0.0, "Sc": 0.03}, "threshold_shift_V": 0.687, "largest_force_left_eV_per_angstrom": 0.112, "dopants": {"Sc": {"effective_coordination_number": 4.82, "oxygen_bond_angstrom": 2.081, "share_of_its_oxygens_on_Si": 0.4, "share_of_its_oxygens_on_Hf": 0.8}, "Y": {"effective_coordination_number": 4.99, "oxygen_bond_angstrom": 2.271, "share_of_its_oxygens_on_Si": 0.3, "share_of_its_oxygens_on_Hf": 0.75}}, "Si_O_Si_bridges": 39, "oxygens_on_one_Si": 18, "O_O_bonds": 0}, "structure_from_the_learned_potentials": {"cell_angstrom": [10.5, 10.5, 29.0], "elements": "Si Si O O Si O O Si O Si Si Si O O O O Si Si O O O O Si O O O O O Si O Si O O O O O Si O Si O Si O O O O O O O O O Si O Si Si Si Si O Si O O O O O Si Si O O O O O O Si O Hf O Hf O O O O O O O O O Hf O Hf Hf O O O O O O Hf Hf O Hf Hf O O O O O O Hf Hf O Hf Hf Hf O O Hf O Hf O O Hf O Hf O O Hf Hf O Hf O O O O O O Hf O O O O Hf O Hf O O O Y Y O Sc O Y O Sc O O O O O O O Y Sc O Sc", "tags": "01100001000110100010110101011010010101101011100000010111000111101101010122212111112121121221121211112112222111212221222222221211222111221122111111111111111111111111", "positions_angstrom": [[4.136, 7.156, 6.381], [9.604, 0.09, 14.619], [6.902, 2.122, 11.482], [8.192, 3.64, 8.699], [0.783, 10.255, 6.033], [3.46, 0.611, 9.065], [5.888, 6.121, 8.6], [3.954, 6.48, 11.608], [10.328, 5.417, 7.978], [1.398, 2.364, 6.526], [1.23, 7.497, 5.952], [7.5, 9.328, 12.903], [8.3, 8.298, 11.892], [1.045, 3.868, 6.102], [2.161, 3.143, 9.746], [9.166, 0.664, 8.898], [3.33, 0.616, 7.458], [4.938, 7.411, 8.996], [6.229, 9.826, 12.098], [4.761, 0.127, 6.918], [5.536, 5.672, 15.162], [7.107, 8.72, 14.404], [5.347, 4.935, 7.577], [3.72, 9.297, 18.539], [4.253, 4.158, 8.487], [8.621, 0.222, 15.979], [7.31, 9.97, 7.134], [2.923, 9.608, 11.567], [9.754, 8.055, 11.268], [4.71, 5.647, 6.262], [5.486, 2.629, 12.048], [0.608, 2.029, 7.908], [0.932, 1.259, 5.398], [1.192, 0.587, 10.076], [3.703, 7.352, 7.94], [3.796, 5.088, 10.82], [5.804, 9.42, 7.202], [4.616, 2.711, 10.657], [8.776, 5.216, 14.464], [8.168, 1.87, 6.752], [0.936, 2.076, 9.54], [9.794, 10.191, 6.629], [8.646, 10.447, 13.3], [4.394, 1.611, 12.832], [2.501, 6.808, 12.2], [0.265, 6.257, 5.509], [1.03, 7.616, 7.581], [5.348, 8.243, 6.134], [2.071, 10.156, 7.051], [5.714, 8.797, 8.706], [7.937, 3.423, 7.126], [10.306, 2.567, 10.726], [8.584, 0.428, 7.376], [1.508, 10.295, 11.433], [3.642, 3.755, 9.9], [1.22, 6.022, 11.533], [6.418, 3.913, 6.949], [10.377, 4.962, 6.416], [2.784, 7.264, 5.524], [4.492, 7.595, 10.527], [0.251, 9.298, 11.609], [5.602, 3.934, 13.006], [8.112, 4.471, 15.819], [0.256, 6.779, 8.746], [2.961, 1.488, 13.66], [5.756, 7.946, 17.143], [2.973, 2.084, 6.828], [9.718, 7.686, 9.643], [0.846, 8.879, 5.182], [1.256, 4.504, 12.03], [8.918, 4.305, 6.171], [5.952, 5.405, 13.598], [3.506, 0.32, 23.754], [10.126, 7.317, 22.291], [5.992, 2.068, 21.991], [7.084, 5.911, 20.119], [5.989, 5.567, 21.998], [5.132, 0.592, 19.918], [4.382, 3.388, 15.865], [4.713, 3.908, 20.279], [3.166, 0.508, 14.886], [1.301, 6.242, 9.912], [0.74, 9.066, 21.998], [7.335, 5.078, 18.388], [0.738, 5.568, 22.004], [7.224, 9.156, 16.319], [2.29, 4.199, 18.984], [2.213, 2.068, 23.383], [4.12, 6.759, 16.233], [8.754, 3.816, 23.759], [8.715, 2.073, 21.795], [2.392, 5.821, 16.094], [10.082, 0.079, 20.076], [3.468, 2.075, 21.799], [7.087, 2.32, 16.522], [10.125, 3.818, 22.288], [3.738, 10.338, 16.687], [8.702, 8.068, 17.202], [3.78, 2.049, 19.502], [0.106, 1.999, 19.269], [5.99, 9.067, 21.995], [1.664, 1.047, 12.595], [8.696, 1.859, 18.47], [3.466, 9.066, 21.802], [3.504, 3.817, 23.757], [8.712, 5.567, 21.802], [2.212, 5.566, 23.387], [0.464, 2.933, 12.874], [10.29, 3.835, 20.146], [9.224, 8.898, 19.166], [2.211, 9.066, 23.386], [6.776, 1.31, 18.249], [8.754, 0.32, 23.749], [8.753, 7.317, 23.761], [7.461, 9.066, 23.383], [10.172, 7.3, 20.199], [10.129, 0.318, 22.282], [6.313, 3.816, 23.808], [3.463, 5.567, 21.801], [7.462, 2.068, 23.379], [3.503, 7.317, 23.756], [4.878, 0.318, 22.284], [6.315, 0.319, 23.808], [1.063, 3.816, 23.814], [0.683, 5.599, 19.524], [7.46, 5.566, 23.386], [5.205, 6.979, 20.122], [5.939, 3.97, 16.747], [1.066, 0.318, 23.809], [1.063, 7.32, 23.818], [6.312, 7.318, 23.811], [9.683, 4.123, 13.733], [0.14, 9.408, 14.899], [3.026, 8.453, 16.075], [4.875, 3.817, 22.283], [8.715, 9.064, 21.8], [5.43, 2.768, 18.346], [1.943, 1.105, 19.722], [0.741, 2.069, 21.995], [4.875, 7.315, 22.285], [5.08, 6.473, 12.755], [3.744, 5.516, 19.541], [7.406, 9.863, 18.602], [2.268, 6.87, 19.634], [0.518, 8.896, 18.135], [1.929, 9.267, 19.757], [2.367, 3.534, 16.439], [2.167, 2.868, 14.117], [5.615, 8.824, 19.05], [10.121, 1.658, 14.546], [4.674, 10.276, 10.69], [3.21, 1.544, 17.569], [9.102, 2.297, 16.365], [7.625, 7.628, 19.684], [7.544, 5.646, 13.494], [10.461, 5.867, 17.761], [0.41, 2.571, 17.358], [9.556, 6.422, 15.197], [5.719, 0.072, 16.84], [10.363, 6.746, 12.032], [0.764, 7.775, 16.16], [8.402, 2.198, 10.015], [4.619, 5.51, 17.75], [8.656, 6.051, 17.097]]}, "structure_after_r2SCAN": {"cell_angstrom": [10.5, 10.5, 29.0], "elements": "Si Si O O Si O O Si O Si Si Si O O O O Si Si O O O O Si O O O O O Si O Si O O O O O Si O Si O Si O O O O O O O O O Si O Si Si Si Si O Si O O O O O Si Si O O O O O O Si O Hf O Hf O O O O O O O O O Hf O Hf Hf O O O O O O Hf Hf O Hf Hf O O O O O O Hf Hf O Hf Hf Hf O O Hf O Hf O O Hf O Hf O O Hf Hf O Hf O O O O O O Hf O O O O Hf O Hf O O O Y Y O Sc O Y O Sc O O O O O O O Y Sc O Sc", "tags": "01100001000110100010110101011010010101101011100000010111000111101101010122212111112121121221121211112112222111212221222222221211222111221122111111111111111111111111", "positions_angstrom": [[4.136, 7.156, 6.381], [9.57, -0.074, 14.391], [6.945, 2.016, 11.456], [8.192, 3.64, 8.699], [0.783, 10.255, 6.033], [3.46, 0.611, 9.065], [5.888, 6.121, 8.6], [3.881, 6.432, 11.571], [10.328, 5.417, 7.978], [1.398, 2.364, 6.526], [1.23, 7.497, 5.952], [7.422, 9.19, 12.737], [8.186, 8.159, 11.724], [1.045, 3.868, 6.102], [2.194, 3.029, 9.783], [9.166, 0.664, 8.898], [3.33, 0.616, 7.458], [4.938, 7.411, 8.996], [6.152, 9.74, 11.987], [4.761, 0.127, 6.918], [5.622, 5.543, 15.006], [7.025, 8.519, 14.193], [5.347, 4.935, 7.577], [3.626, 9.149, 18.242], [4.253, 4.158, 8.487], [8.589, 0.051, 15.75], [7.31, 9.97, 7.134], [2.831, 9.441, 11.427], [9.676, 7.973, 11.188], [4.71, 5.647, 6.262], [5.512, 2.534, 11.94], [0.608, 2.029, 7.908], [0.932, 1.259, 5.398], [1.139, 0.455, 9.936], [3.703, 7.352, 7.94], [3.729, 5.023, 10.824], [5.804, 9.42, 7.202], [4.725, 2.7, 10.529], [8.734, 5.075, 14.156], [8.168, 1.87, 6.752], [0.96, 1.987, 9.506], [9.794, 10.191, 6.629], [8.566, 10.299, 13.115], [4.362, 1.502, 12.622], [2.445, 6.766, 12.199], [0.265, 6.257, 5.509], [1.03, 7.616, 7.581], [5.348, 8.243, 6.134], [2.071, 10.156, 7.051], [5.714, 8.797, 8.706], [7.937, 3.423, 7.126], [10.332, 2.478, 10.671], [8.584, 0.428, 7.376], [1.439, 10.161, 11.293], [3.652, 3.706, 9.879], [1.175, 5.983, 11.508], [6.418, 3.913, 6.949], [10.377, 4.962, 6.416], [2.784, 7.264, 5.524], [4.46, 7.542, 10.513], [0.146, 9.23, 11.527], [5.572, 3.837, 12.896], [8.062, 4.325, 15.504], [0.256, 6.779, 8.746], [2.934, 1.364, 13.447], [5.658, 7.826, 16.89], [2.973, 2.084, 6.828], [9.659, 7.639, 9.575], [0.846, 8.879, 5.182], [1.228, 4.465, 11.984], [8.918, 4.305, 6.171], [5.95, 5.314, 13.423], [3.389, 0.147, 23.394], [10.008, 7.145, 21.931], [5.875, 1.896, 21.631], [6.976, 5.751, 19.77], [5.872, 5.395, 21.638], [5.032, 0.397, 19.62], [4.348, 3.25, 15.564], [4.594, 3.742, 19.931], [3.143, 0.318, 14.602], [1.304, 6.255, 9.902], [0.623, 8.893, 21.638], [7.287, 4.929, 18.056], [0.621, 5.396, 21.644], [7.152, 9.006, 16.073], [2.2, 4.047, 18.623], [2.096, 1.896, 23.023], [4.092, 6.624, 15.933], [8.637, 3.644, 23.399], [8.598, 1.901, 21.435], [2.371, 5.686, 15.787], [10.002, -0.09, 19.732], [3.351, 1.902, 21.439], [7.035, 2.165, 16.19], [10.008, 3.645, 21.928], [3.689, 10.173, 16.4], [8.613, 7.889, 16.914], [3.713, 1.874, 19.166], [0.036, 1.842, 18.922], [5.873, 8.894, 21.635], [1.648, 0.943, 12.4], [8.64, 1.721, 18.143], [3.349, 8.893, 21.442], [3.386, 3.645, 23.397], [8.595, 5.394, 21.442], [2.094, 5.394, 23.027], [0.46, 2.815, 12.689], [10.206, 3.672, 19.8], [9.134, 8.731, 18.835], [2.094, 8.894, 23.026], [6.731, 1.164, 17.907], [8.637, 0.148, 23.389], [8.636, 7.145, 23.401], [7.344, 8.894, 23.023], [10.059, 7.119, 19.844], [10.012, 0.146, 21.922], [6.196, 3.644, 23.448], [3.346, 5.394, 21.441], [7.345, 1.896, 23.019], [3.386, 7.144, 23.396], [4.761, 0.146, 21.924], [6.198, 0.147, 23.449], [0.946, 3.644, 23.455], [0.594, 5.434, 19.179], [7.343, 5.394, 23.026], [5.092, 6.826, 19.785], [5.905, 3.819, 16.44], [0.948, 0.146, 23.449], [0.946, 7.147, 23.458], [6.195, 7.146, 23.451], [9.556, 3.917, 13.448], [0.114, 9.252, 14.626], [2.986, 8.299, 15.778], [4.758, 3.645, 21.923], [8.598, 8.891, 21.44], [5.393, 2.606, 18.045], [1.864, 0.95, 19.365], [0.624, 1.897, 21.635], [4.758, 7.143, 21.925], [5.002, 6.412, 12.724], [3.639, 5.359, 19.202], [7.328, 9.711, 18.299], [2.169, 6.709, 19.288], [0.432, 8.724, 17.804], [1.821, 9.118, 19.419], [2.335, 3.413, 16.182], [2.159, 2.732, 13.93], [5.517, 8.698, 18.792], [10.099, 1.487, 14.302], [4.594, 10.21, 10.654], [3.164, 1.401, 17.248], [9.051, 2.165, 16.046], [7.518, 7.468, 19.379], [7.52, 5.569, 13.197], [10.419, 5.701, 17.412], [0.354, 2.432, 17.032], [9.544, 6.252, 14.894], [5.658, -0.061, 16.527], [10.292, 6.679, 11.972], [0.751, 7.596, 15.845], [8.4, 2.178, 9.989], [4.554, 5.354, 17.448], [8.608, 5.893, 16.769]]}, "run_times": ["melt and quench of 2 cells with the learned potential PET-MAD, 64 runs (164 atoms): 2,066 to 5,312 s each on 4 vCPUs (AMD EPYC, Intel Xeon).", "r²SCAN relaxation, 128 runs (164 atoms): 88 to 698 s each on 16 vCPUs (AMD EPYC, Intel Xeon).", "HSE06 single point, 4 runs (164 atoms): 453 to 908 s each on 16 vCPUs (AMD EPYC, Intel Xeon)."]}